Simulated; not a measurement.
{"formula": "NiC4N6", "space_group": "P4_2/mnm", "property": "band gap and magnetic moments under pressure", "method": {"name": "r²SCAN, from cells of slightly less and more volume with the shape and atoms relaxed, at 0 K", "program": "dft", "known_error": "In our tests of r²SCAN on nine mostly stiff crystals without moments, the gap's dE/d ln V was on average 1.0 eV from the measured one and its dE/dP 7 meV per GPa, though a soft crystal's error per GPa can be many times that, and those tests say nothing of a magnet's slopes."}, "notes": ["The remaining notes are on the crystal's structure and ground state.", "r²SCAN can choose the wrong magnetic order, or give one to a crystal that really has none."], "caution": "Some of these results are doubtful; see the notes after them.", "structure": {"cell": {"a": 6.659, "c": 7.284}, "sites": [["Ni", "2a", 0, 0, 0], ["C", "8j", 0.2986, 0.2986, 0.1547], ["N", "4f", 0.229, 0.229, 0], ["N", "8j", 0.3523, 0.3523, 0.2982]], "relaxed_in": "r²SCAN", "starting_structure": "a calculated one from the Materials Cloud three-dimensional crystals database, as copied in the data set Massive Atomic Diversity"}, "values": {"gap_slope_with_pressure_meV_per_GPa": null, "gap_slope_with_log_volume_eV": null, "least_direct_gap_slope_with_log_volume_eV": null, "log_moment_slope_with_log_volume": 0.0, "hydrostatic_bulk_modulus_GPa": 26.5}, "ground_state": {"method": "r²SCAN", "program": "dft", "energy_above_hull_meV_per_atom": 323, "band_gap_eV": 2.37, "magnetic_order": "ferromagnetic"}, "notes_on_the_results": {"notes": ["With 2% less and more volume (steps of 0.02 in ln V), and the shape and atoms relaxed, in the same magnetic order, the pressure changes by +0.54 and −0.52 GPa, which is a bulk modulus of 26.5 GPa. Each 1% of volume changes a by 0.59% and c by −0.18%.", "The r²SCAN gap changes by −28 meV when squeezed and by +19 meV when stretched. Those make no single slope. The squeezed side alone gives a dE/d ln V of 1.41 eV and the stretched side 0.96, and neither counts as a result.", "The least direct gap changes by −28 meV when squeezed and by +19 meV when stretched. Those make no single slope. The squeezed side alone gives a dE/d ln V of 1.41 eV and the stretched side 0.96, and neither counts as a result.", "The integral of the spin density's size, which is 0.20 μB per atom, changes by −0.02% when squeezed and by 0.00% when stretched, so d ln m/d ln V is 0.00. The net moment doesn't change.", "In this method a strain lowers the structure's energy, so it is mechanically unstable, and these results are for it with its symmetry kept.", "The remaining notes are on the crystal's structure and ground state.", "Without a U, the gap in r²SCAN of a compound with moments on an open d shell can be several times too narrow."]}, "run_times": {"this_property": ["r²SCAN relaxation in a fixed cell, 5 runs (22 atoms, 128 k-points, spin-polarised): from 14 s (2 steps) to 27 s (5 steps) on 16 vCPUs (AMD EPYC), summing to 1.8 min.", "r²SCAN single point with band energies, 3 runs (22 atoms, 128 k-points, spin-polarised): from 10 s (bands at 15 k-points) to 21 s (bands at 30 k-points) on 16 vCPUs (AMD EPYC), summing to 45 s.", "Together these used 40 vCPU-minutes."]}}